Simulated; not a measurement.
{"formula": "YCoSn3", "space_group": "Cmmm", "property": "orbital make-up of the electronic states", "method": {"name": "r²SCAN, with Löwdin's projections of the states", "program": "our DFT code", "known_error": "In our tests on 61 crystals, our DFT code and VASP agreed within 0.05 eV on a centre and 1 point on a share nine times in ten, but another choice of orbitals often changes a share by 10 to 60% of itself, and typically moves a centre by 0.1 eV, or by 0.3 for an early metal's d and 0.7 for a metal's p."}, "notes": ["Our DFT code projects the states on free atoms' orbitals, made orthogonal by Löwdin's method, and our own script averages over energy, so counts and shares are approximate.", "A shell's centre is the mean energy of the middle 80% of its filled states, over all its element's atoms, and its marks are the means around their 10% and 90% points. Its count includes its share of the bonds, so a formally empty shell has one too.", "Energies are from the Fermi level, and states are counted down to −12 eV, or −17 for Y 4d, Sn 5s and Sn 5p. A shell may have gaps between its marks, so its centre is a mean and needn't be a level. Weight in a distant band can pull a mark far out, and the centre too.", "Densities of states are of both spins, and are converged to about 5%, except beside narrow peaks and in dips. Those at the Fermi level are averaged over about 0.1 eV, so beside a steep edge they take in its tail.", "The rest of the states lies in shells that aren't named, such as most elements' outer s, or in no orbital, as between the atoms. Most metals' empty p shells aren't projected on, so their neighbours' counts and shares take in part of that weight.", "The d shell of Y is wide enough to take in part of the neighbours' states, so its weight in the filled states and at the Fermi level can be too high.", "These states are calculated without spin–orbit coupling, which would split Sn 5p.", "The remaining notes are on the crystal's structure and ground state.", "r²SCAN puts the magnetic metals Cr, Fe and Co too low in energy beside many of their compounds, so one that has been made can seem unstable, most of all where that element is among its competing phases. r²SCAN puts grey tin, the reference for Sn, about 0.1 eV per atom too far below white tin, the metal (against the real difference in Mehl et al., arXiv:2010.07168). So a metal's formation energy can be about 0.1 eV too high for each Sn atom, as our fit to measured intermetallics also finds, with a wide scatter. That changes its energy above the hull only where elemental Sn is a competing phase."], "caution": "The crystal's structure or ground state is in some doubt; see the notes after the results.", "values": {"filled_shells": {"Y 4d": {"electrons_per_atom": 2.1, "centre_eV": -2.27, "lower_mark_eV": -7.1, "upper_mark_eV": -0.3}, "Co 3d": {"electrons_per_atom": 8.1, "centre_eV": -1.48, "lower_mark_eV": -2.9, "upper_mark_eV": -0.5}, "Sn 5s": {"electrons_per_atom": 1.4, "centre_eV": -7.75, "lower_mark_eV": -10.1, "upper_mark_eV": -3.7}, "Sn 5p": {"electrons_per_atom": 2.8, "centre_eV": -3.16, "lower_mark_eV": -7.4, "upper_mark_eV": -1.0}}, "states_at_the_fermi_level_per_eV_per_atom": 0.55, "mean_states_per_eV_per_atom_in_ranges_from_the_fermi_level": {"−1.5 to 0 eV": 0.96, "−0.3 to 0 eV": 0.65, "0 to 0.3 eV": 0.49, "0 to 1.5 eV": 0.35}, "shares_at_the_fermi_level_percent": {"Co 3d": 43, "Y 4d": 25, "Sn 5p": 25, "Sn 5s": 3, "the rest": 4}, "states_at_the_fermi_level_per_eV_per_atom_of_its_element": {"Y 4d": 0.69, "Co 3d": 1.18, "Sn 5s": 0.031, "Sn 5p": 0.23}}, "structure": {"cell": {"a": 4.441, "b": 23.696, "c": 4.384}, "sites": [["Y", "4i", 0, 0.1682, 0], ["Co", "4j", 0, 0.389, 0.5], ["Sn", "4i", 0, 0.4393, 0], ["Sn", "4j", 0, 0.0613, 0.5], ["Sn", "4j", 0, 0.2873, 0.5]], "relaxed_in": "r²SCAN", "starting_structure": "a calculated one from the Alexandria database"}, "ground_state": {"method": "r²SCAN", "program": "our DFT code", "energy_above_hull_meV_per_atom": 61, "magnetic_order": "antiferromagnetic", "kind_of_order_is_decided_in_this_method": false}, "notes_on_the_results": {"notes": ["Within 1.5 eV of the Fermi level the density of states, per eV and atom and averaged over about 0.1 eV, is highest (1.32) at −1.30 eV. Within 1.5 eV of the Fermi level it is lowest (0.22) at +0.95 eV.", "The remaining notes are on the crystal's structure and ground state.", "The magnetic order is undecided, since the lowest states are too close to rank with confidence. DFT often gives a metal weak moments that the real one lacks, so this one's may not be real."]}, "run_times": {"this_property": ["Our DFT code, r²SCAN single point with density of states (20 atoms, 8×8×8 k-mesh, 15×15×15 k-mesh for the density of states, spin-polarised): 12 min on 16 vCPUs (Intel Xeon)."]}}